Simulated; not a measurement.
{"formula": "Y2In2SeS3", "space_group": "P3m1", "property": "lattice thermal conductivity", "of": {"temperature_K": 300}, "method": {"name": "the phonons' Boltzmann equation by relaxation times, with three-phonon and isotope scattering, and wave-like tunnelling between branches, on forces from r²SCAN+rVV10", "program": "The DFT code and phono3py 4.13, with our own scripts for the force constants", "known_error": "In our tests near 300 K, some in PBEsol, crystals that were too anharmonic for this method or had imaginary modes came out at 0.3 to 4 times the measured value."}, "notes": ["Se and S are ordered here on sites with like surroundings, over which a real sample may mix them at random. The conductivity is the ordered model's. Scattering by disorder is left out, so the disordered alloy's may be several times lower, above all where it mixes unlike masses.", "An element's sites are numbered in the order in which the structure lists them.", "Wavevectors q are in the reciprocal axes of the conventional cell."], "caution": "Some of these results are doubtful; see the notes after them.", "structure": {"cell": {"a": 3.983, "c": 15.096}, "sites": [["Y", "1a", 0, 0, 0], ["Y", "1a", 0, 0, 0.4925], ["In", "1b", "1/3", "2/3", 0.2438], ["In", "1c", "2/3", "1/3", 0.7508], ["Se", "1b", "1/3", "2/3", 0.6049], ["S", "1b", "1/3", "2/3", 0.9022], ["S", "1c", "2/3", "1/3", 0.1015], ["S", "1c", "2/3", "1/3", 0.3953]], "relaxed_in": "r²SCAN+rVV10", "starting_structure": "a calculated one from the Open Quantum Materials Database"}, "values": {"conductivity_W_per_m_K": null}, "ground_state": {"method": "r²SCAN+rVV10", "program": "dft", "energy_above_hull_meV_per_atom": 87, "magnetic_order": "none"}, "notes_on_the_results": {"notes": ["The conductivity isn't settled, since the fitted force constants give imaginary phonons, among them one of 11i cm⁻¹ at q = (1/3, 1/3, 1/3) (in the Brillouin zone of P3m1), moving the atoms mostly along c, with 99% of its kinetic energy on In (99% on In1), so the crystal may be unstable at 0 K in this method, though the error from the fit or the k-points can be as large in a soft mode.", "With the imaginary modes simply left out, phono3py gives 0.62 W/(m K) at 300 K, as a mean over directions, with principal values from 0.26 to 0.81. That is by relaxation times and tunnelling, and without four-phonon scattering. It may be far off, and counts as no value. In our test in DFT, five real crystals with modes of up to 110i cm⁻¹ came out at 0.3 to 1.9 times their measured conductivities.", "In its harmonic spectrum, by frozen waves, a mode at Γ or on the zone's boundary is too soft, beside the calculation's noise, to be sure of its frequency or that it's real.", "The remaining notes are on the crystal's structure and ground state.", "At its size, the gap in r²SCAN+rVV10 is typically 20 to 40% too narrow, by our tests, and can be under half the real one."]}, "run_times": {"this_property": ["Drawing of randomly displaced supercells: 2 s on 4 vCPUs (AMD EPYC).", "r²SCAN+rVV10 single point, 82 runs: from 4 s (32 atoms, 8 k-points) to 36 s (40 atoms, 8 k-points) on 16 vCPUs, summing to 16 min.", "r²SCAN+rVV10 single point, 92 runs: from 16 s (24 atoms, 8 k-points) to 31 s (40 atoms, 4 k-points) on 4 vCPUs (Intel Xeon), summing to 37 min.", "r²SCAN DFPT permittivity and Born charges with their ground state (8 atoms, 98 k-points, further k-points of its own for the field's response): 33 s on 16 vCPUs (Intel Xeon).", "phono3py, harmonic phonons, after a fit of force constants to given forces (8 atoms, 1,445 q-points): 50 s on 16 vCPUs (AMD EPYC).", "phono3py, phonon Boltzmann transport by relaxation times with three-phonon scattering, after a fit of force constants to given forces (8 atoms, 1,445 q-points): 4.1 min on 16 vCPUs (AMD EPYC).", "Together these used 8.2 vCPU-hours."]}}